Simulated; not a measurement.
{"formula": "Pa3B2C4", "space_group": "Immm", "property": "electric field gradients and quadrupole couplings", "method": {"name": "r²SCAN", "program": "dft", "known_error": "In our tests on 74 crystals, 83 quadrupole couplings of various elements lay typically 10% from the measured ones, and within 25% four times in five, though small ones can be far off."}, "notes": ["The gradients are for atoms at rest. Vzz is the tensor's principal value of largest size. A coupling is the size of eQVzz/h, for the isotope's tabulated quadrupole moment Q (Stone, IAEA, INDC(NDS)-0833, 2021). A site's number counts its element's sites in the structure's order.", "Spin–orbit coupling is left out, which can move the gradients at and beside Pa. In our tests it moved some heavy elements' by next to nothing, and Bi's in Bi₂Se₃ by over half.", "The remaining notes are on the crystal's structure and ground state.", "Few compounds of Pa have been made, so a missing competing phase is likelier than usual.", "DFT can miss strong correlation in the 5f bands of protactinium, so the real states at the Fermi level may be quite different."], "caution": "Some of these results are doubtful; see the notes after them.", "values": {"sites": {"Pa1": {"Vzz_1e21_V_per_m2": null}, "Pa2": {"Vzz_1e21_V_per_m2": null}, "B": {"Vzz_1e21_V_per_m2": 1.31, "asymmetry": 0.23, "Vzz_axis": "along a", "isotope": "11B", "quadrupole_coupling_size_MHz": 1.29, "highest_NQR_line_MHz": 0.648}, "C": {"Vzz_1e21_V_per_m2": -1.03, "asymmetry": 0.43}}}, "structure": {"cell": {"a": 3.46, "b": 6.232, "c": 10.74}, "sites": [["Pa", "2a", 0, 0, 0], ["Pa", "4j", 0.5, 0, 0.3062], ["B", "4h", 0, 0.144, 0.5], ["C", "8l", 0, 0.2673, 0.3732]], "relaxed_in": "r²SCAN", "starting_structure": "a calculated one from the Open Quantum Materials Database"}, "ground_state": {"method": "r²SCAN", "program": "dft", "energy_above_hull_meV_per_atom": 0, "magnetic_order": "none"}, "notes_on_the_results": {"notes": ["In 10²¹ V/m², Vzz comes out as −11.3 (asymmetry 0.59) at Pa1 and −32.4 (asymmetry 0.76) at Pa2. That isn't given as a value, since the f shell may be partly filled, and this calculation can't be relied on for which of its orbitals are filled.", "By Löwdin's projections, B's p orbital along the axis of Vzz holds 0.75 electrons, and the two across it 0.82 each on average. These counts move charge from anions to cations, so they compare only between sites with like neighbours, and to about 0.03 electron. In our tests an imbalance of under 0.2 electron followed the gradient poorly.", "At C, a coarser mesh of k-points may change the gradient by up to a quarter, or by 0.04 × 10²¹ V/m² where it is small."]}, "run_times": {"this_property": ["r²SCAN single point with electric field gradients, 2 runs (9 atoms): 22 s (1,600 k-points) and 58 s (3,645 k-points) on 16 vCPUs (Intel Xeon).", "r²SCAN single point (9 atoms, 768 k-points): 19 s on 4 vCPUs (AMD EPYC).", "Together these used 23 vCPU-minutes."]}}